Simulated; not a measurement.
{"formula": "CuGaTeS", "space_group": "Cc", "property": "point defect", "of": {"defect": "Tm on Cu's site"}, "method": {"name": "r²SCAN supercell at one k-point, searched from several starting structures in PBEsol, corrected for its size, and set against HSE06's band edges, with the 4f electrons of Tm held in the core, as many as Tm³⁺ has", "program": "VASP 6.6.1, with our DFT code for the band edges and the permittivity, and pydefect 0.10.1 for the correction", "known_error": "This sort of defect wasn't checked systematically, but donors' levels deeper than 0.1 eV were 0.4 eV from measured ones on average, and anion vacancies' 0.6 eV; any level at which the 4f shell of Tm gains or loses an electron is missing, and so is any charge that needs one; formation energies were 0.5 eV off for Schottky and Frenkel pairs, nearly all in halides, and a like calculation of neutral oxygen vacancies was 0.8 eV off."}, "notes": ["Charges from +2 to 0 were calculated, in a supercell of 48 atoms whose images lie 10.6 Å apart. There, at one mean-value k-point, away from Γ, VASP relaxed eleven defect structures with PBEsol, and then, with r²SCAN, the best at each charge that the defect held. A relaxation stops, often at its first step in the second functional, once it is predicted to gain under 4 meV more in the first or 8 meV in the second, and that gain is counted. One that runs out of steps may have up to 50 meV left. The size correction (after Kumagai and Oba) uses a static permittivity of 11.8 to 12.9 by axis.", "Only the nearest neighbours are listed, so longer bonds may be left out.", "The remaining notes are on the crystal's structure and ground state.", "r²SCAN puts Cu's and Ag's filled d levels too high, so such a compound's gap is typically 0.6 to 1.1 eV too narrow, and can close."], "caution": "Some of these results are doubtful; see the notes after them.", "structure": {"cell": {"a": 8.021, "b": 8.025, "c": 6.854, "beta": 124.91}, "sites": [["Cu", "4a", 0, 0.1517, 0], ["Ga", "4a", 0.0433, 0.3916, 0.4996], ["Te", "4a", 0.1456, 0.1189, 0.7502], ["S", "4a", 0.1524, 0.3752, 0.2495]], "relaxed_in": "r²SCAN", "starting_structure": "a calculated one from the Open Quantum Materials Database"}, "values": {"host_band_gap_eV": 1.62, "stable_charges": [2, 0], "further_charges_may_be_stable": true, "transition_levels": [{"charges": "+2/0", "above_valence_band_eV": 0.86, "below_conduction_band_eV": 0.76}], "formation_energy_with_fermi_level_at_valence_band_top_eV": {"+2": 1.29, "+1": 2.21, "0": 3.02}, "formation_energy_with_fermi_level_in_mid_gap_eV": 2.92, "growth_for_these_energies": {"favours_the_defect": "most", "chemical_potentials_from_elements_at_0_K_eV": {"Tm": -4.19, "Cu": -0.01}, "in_equilibrium_with": ["the phases into which the crystal would decompose, in its place", "solid CuGaS₂ from the Materials Project", "solid CuGaTe₂ from the Materials Project", "solid Cu₅Ga (structure by analogy)", "solid GaTe from the Materials Project", "solid Tm₂S₃ from the Materials Project"]}, "capture_of_a_carrier": {"charge_before": 1, "captures": "electron", "zero_phonon_line_eV": 0.82, "relaxation_energy_eV": 0.52, "mean_phonon_energy_meV": 21, "huang_rhys_factor": 25.4, "classical_barrier_to_nonradiative_capture_eV": 0.04, "emission_peak_if_radiative_eV": null, "emission_width_at_300_K_eV": null}}, "ground_state": {"method": "r²SCAN", "program": "our DFT code", "energy_above_hull_meV_per_atom": 40, "magnetic_order": "none"}, "notes_on_the_results": {"notes": ["Aligned by the mean electrostatic potential, HSE06's valence-band top lies 0.53 eV below r²SCAN's, and its conduction-band bottom 0.17 eV above r²SCAN's, whose gap is 0.92 eV with the supercell's settings. These values leave out spin–orbit coupling, which narrows the ground state's gap by 0.03 eV. Unless it is said below, a deep level stays put while those edges move, so its depth changes by that edge's shift.", "The level (+2/0) takes more than one electron at once, but there the charge +1 lies 0.06 eV higher, so near that a negative U isn't shown.", "At a charge of +2, it has 2 S at 2.52 to 2.59 Å, 2 Te at 2.89 to 3.19 Å and 1 Cu at 3.06 Å, where Cu had 2 S at 2.29 Å and 2 Te at 2.59 Å, and lies 0.9 Å off the site. At a charge of 0, it has 2 S at 2.51 to 2.61 Å, 1 Ga at 2.81 Å and 2 Te at 2.98 to 3.16 Å, where Cu had 2 S at 2.29 Å and 2 Te at 2.59 Å, and lies 0.9 Å off the site, and one Ga atom has moved 0.8 Å off its site.", "The competing phases have Tm only as trivalent, so a real phase with another valence could raise the defect's least cost. These energies put the crystal 40 meV per atom above its competing phases of other formulas, so it is taken as level with them, which narrows the chemical potentials' range or fixes them.", "At a charge of +1 the defect can capture an electron from the conduction-band bottom, which frees 0.82 eV. The atoms then move, by 5.7 amu^½ Å in mass-weighted distance, and give 0.52 eV to phonons, so the emission peaks at 0.30 eV. Of that relaxation, 0.04 eV is the correction for the cell's size, mostly for the ions' polarisation beyond it. The motion and its forces are only those within the cell. By the forces that set off that motion, the phonons' mean energy is 21 meV, and so the Huang–Rhys factor is 25. That makes the band 0.24 eV wide at half its height in the cold, and 0.40 eV at 300 K. The two states' parabolas cross 0.04 eV up, which is the classical barrier to capture without light. Any error in HSE06's gap passes into these energies. This capture is at the level (+1/0), 0.81 eV above the valence-band top and 0.82 eV below the conduction-band bottom. That isn't among the levels above, since the state at a charge of +1 misses being stable by 0.06 eV where it comes nearest. In that state, with one unpaired electron and 70% of the atoms' spin on one Tm, one Ga and two S, it has 2 S at 2.55 Å, 2 Te at 2.91 to 3.20 Å and 1 Ga at 2.96 Å, where Cu had 2 S at 2.29 Å and 2 Te at 2.59 Å, and lies 0.9 Å off the site. Stiff modes rule the phonons' mean energy, so the Huang–Rhys factor is a lower bound. This isn't the light of a transition within Tm's own d or f shells, which wasn't calculated. By these energies so much of what the capture frees goes to phonons that it would hardly give light, so its peak and width are only for information. In our tests in GaN, this method's emission peaks were 0.15 to 0.9 eV too low.", "At a charge of 0 at least one starting structure didn't settle, or rearranged the whole cell, and is left out. The 4f electrons of Tm are held in the core, so any band edge, level or trapping that they would bring is left out. No run was made at a negative charge, since the search stops where PBEsol shows no level of the defect's own for more electrons, so such a state isn't ruled out.", "These further numbers aren't settled. At a charge of +1 the search for a trapped electron found one that is bound by 0.70 eV, but only 19% of it lies on its leading atom. The distortion that traps the electron costs 0.61 eV, so that its light would peak at 0.32 eV."]}, "run_times": {"this_property": ["Our DFT code, r²SCAN single point (8 atoms, 60 k-points): 13 s on 4 vCPUs (AMD EPYC).", "Our DFT code, HSE06 single point with band energies (8 atoms, 80 k-points, bands at 4 k-points): 2.7 min on 16 vCPUs (AMD EPYC).", "Our DFT code, r²SCAN single point with band energies (8 atoms, 5×5×5 k-mesh, bands at 4 k-points): 18 s on 4 vCPUs (AMD EPYC).", "Our DFT code, r²SCAN DFPT Γ-point phonons, permittivity and Born charges with their ground state (8 atoms, 128 k-points, further k-points of its own for the field's response): 3.0 min on 16 vCPUs (AMD EPYC).", "pydefect, finite-size charge corrections, 12 runs: 2 to 4 s each on 4 vCPUs (AMD EPYC), summing to 29 s.", "Its runs, timed or not, include those on the perfect crystal, and any on an element, but not those behind its hull of competing phases."]}}